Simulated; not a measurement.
{"material": "Pm-3m VTc(110) on Fm-3m PaN(110)", "family": "joints between two conductors", "design": {"substrate": "PaN", "film": "VTc", "fit": 1}, "method": "One abrupt interface between two stoichiometric slabs in vacuum, at 0 K, with the film strained to the substrate. Indices are on the axes of each space group's standard setting. Each crystal was relaxed beforehand in r²SCAN+rVV10 in VASP. The learned potential PET-MAD ranked its faces and endings, and with D3 chose the arrangement, and but for magnetic metals and some other magnets set the film's thinning and inner displacements and each slab's far face, which DFT holds as they are. r²SCAN+rVV10 in our DFT code (PAW, 480 eV, dipole correction) relaxed up to 6 Å on each side of the interface, and the same atoms of each slab alone, for up to three pairs of endings. The values are those of the pair with the highest work of separation less the cost of its two cuts, which is the potential's less what the bare slabs gain in DFT.", "check_against_measurements": {"summary": "The works were compared with published values for 30 pairs. The 6 pairs of solid elements, whose values rest on estimated surface energies, were 0.27 J/m² off (root mean square), but the 24 of a metal on a carbide, nitride or boride, mostly measured as liquid drops and then raised by 28% (the median by which the solid metals' calculated surface energies exceed their liquids' measured surface tensions), were 1.3 J/m² too high on average, and their differences hardly beat predicting none (1.15 against 1.26 J/m²). The work functions of 41 faces, nearly all of elements, were 0.31 eV off, and 0.11 eV too low on average. Works between other compounds, and the distance, are unchecked. About a fifth of the library was added after this comparison: most of its magnets, ordered alloys and semimetals, every crystal of over 24 atoms, and those with Pr, Nd or a noble gas.", "properties": {"work of separation": {"bar": "missed, with an error in a change of 1.18 J/m², against a bar of 0.45 and 1.44 for predicting no change", "least_change_taken_as_resolved": "1.45 J/m²"}, "contact potential": {"bar": "missed, with an error in a change of 0.41 eV, against a bar of 0.30 and 0.82 for predicting no change", "least_change_taken_as_resolved": "0.45 eV"}}}, "warnings": ["Nothing tests how far the two crystals would react in time, or whether this interface could be grown. Other faces, endings or oxygen contents can give very different values."], "substrate": {"formula": "PaN", "space_group": "Fm-3m", "lattice_lengths_A": [4.935, 4.935, 4.935], "face": "(110)", "cells_in_the_ending": 1, "outer_planes_before_relaxing": "PaN, PaN at 1.7 Å", "on_the_relaxed_bare_face": "each element's outermost atom lies at a depth of 0.0 Å for Pa and 0.2 Å for N", "bare_work_function_eV": 2.79}, "film": {"formula": "VTc", "space_group": "Pm-3m", "lattice_lengths_A": [3.003, 3.003, 3.003], "face": "(110)", "cells_in_the_ending": 1, "outer_planes_before_relaxing": "VTc, VTc at 2.1 Å", "on_the_relaxed_bare_face": "each element's outermost atom lies at a depth of 0.0 Å for Tc and 0.0 Å for V", "note": "The lattice lengths are the unstrained crystal's, and the bare levels the strained film's.", "bare_work_function_eV": 4.82}, "fit": "4 cells of VTc(110) on 3 of PaN(110), with [001] along [1-1-2], in 51.7 Å² and 90 atoms; the film is strained by +0.6% and +0.6% in the plane and −0.4% along its normal", "values": {"work_of_separation_J_per_m2": 3.82, "shortest_distance_across_A": 1.97, "contact_potential_eV": 2.02}, "standard_errors": {}, "definitions": {"work_of_separation_J_per_m2": "The energy to part the interface into two relaxed slabs, with the film still strained.", "shortest_distance_across_A": "The shortest distance between an atom of the substrate and one of the film.", "contact_potential_eV": "The film's work function less the substrate's, on the bare faces that join."}, "search": ["the learned potential PET-MAD, with D3's dispersion, relaxed 32 placings, and has a work of separation of 4.04 J/m² for this one", "PaN ends, before relaxing and in one cell of its face, in PaN, PaN at 1.7 Å", "VTc ends, before relaxing and in one cell of its face, in VTc, VTc at 2.1 Å"], "other_endings": [], "bonding": "shortest distance across 1.97 Å (V–N, the film's atom first); contacts within 1.17 times their covalent radii and 0.7 Å of both atoms' shortest: V–N 5.8 per nm² at 1.97–2.13 Å, Tc–N 3.9 per nm² at 2.17–2.18 Å, V–Pa 5.8 per nm² at 2.37–2.99 Å, Tc–Pa 3.9 per nm² at 2.39 Å", "structure": {"cell_A": [[3.49, 4.935, 0.0], [-6.98, 4.935, 0.0], [0.0, 0.0, 35.84]], "symbols": "Pa N Pa N Pa N Pa N Pa N Pa N Pa N Pa N Pa N Pa N Pa N Pa N Pa N Pa N Pa N Pa N Pa N Pa N Pa N Pa N Pa N V Tc V Tc V Tc V Tc V Tc V Tc V Tc V Tc V Tc V Tc V Tc V Tc V Tc V Tc V Tc V Tc V Tc V Tc V Tc V Tc V Tc V Tc V Tc V Tc", "substrate_atoms": 42, "positions_from_the_learned_potential_A": [[-3.48, 4.9, 6.51], [-3.49, 7.48, 6.64], [-1.74, 7.39, 8.08], [-1.75, 4.93, 8.05], [-3.48, 4.94, 9.88], [-3.49, 7.42, 9.96], [-1.74, 7.4, 11.63], [-5.23, 4.94, 11.63], [-3.49, 4.94, 13.37], [-3.52, 7.41, 13.37], [-1.75, 7.4, 15.13], [-1.8, 4.92, 15.14], [-3.49, 4.94, 16.9], [-3.34, 7.38, 16.82], [-3.48, 9.84, 6.51], [0.0, 2.54, 6.64], [-5.23, 7.39, 8.08], [-5.24, 4.93, 8.05], [-6.97, 4.94, 9.88], [0.0, 2.48, 9.96], [1.74, 2.47, 11.63], [1.74, 4.94, 11.63], [0.0, 0.01, 13.37], [-0.01, 2.48, 13.44], [-5.21, 7.4, 15.21], [-5.2, 4.96, 15.14], [-3.49, 9.85, 16.79], [-0.01, 2.49, 16.61], [0.01, 4.9, 6.51], [-3.49, 2.54, 6.64], [-1.74, 2.45, 8.08], [1.74, 4.93, 8.05], [0.01, 4.94, 9.88], [-3.49, 2.48, 9.96], [-1.74, 2.47, 11.63], [-1.74, 4.94, 11.63], [-0.0, 4.93, 13.37], [-3.48, 2.48, 13.37], [-1.77, 2.47, 15.21], [1.74, 4.94, 15.15], [-0.01, 4.97, 16.78], [-0.17, 7.46, 16.81], [-0.0, 6.18, 29.33], [-4.36, 3.71, 29.3], [-1.75, 7.41, 27.32], [-2.62, 2.48, 27.29], [-0.01, 6.18, 25.2], [-4.37, 3.71, 25.2], [-1.75, 7.41, 23.12], [-2.62, 2.47, 23.12], [-0.01, 6.22, 21.02], [-4.36, 3.67, 21.03], [-1.74, 7.42, 18.49], [-2.66, 2.36, 18.83], [-3.49, 8.65, 29.33], [-0.88, 1.24, 29.3], [1.74, 4.95, 27.32], [-6.11, 4.94, 27.29], [-3.5, 8.65, 25.2], [-0.88, 1.24, 25.2], [1.74, 4.94, 23.12], [-6.11, 4.95, 23.11], [-3.49, 8.6, 21.02], [-0.87, 1.26, 21.02], [1.74, 4.95, 19.13], [-6.04, 5.02, 19.03], [-1.75, 3.71, 29.33], [-2.62, 6.18, 29.3], [-3.49, 4.95, 27.32], [-0.88, 4.94, 27.29], [-1.75, 3.71, 25.2], [-2.62, 6.18, 25.2], [-3.49, 4.94, 23.12], [-0.88, 4.94, 23.11], [-1.75, 3.67, 21.03], [-2.62, 6.23, 21.03], [-3.49, 4.95, 19.2], [-0.94, 4.88, 19.03], [-5.24, 6.18, 29.33], [0.87, 3.71, 29.3], [-0.0, 2.48, 27.32], [-4.37, 7.41, 27.29], [-5.24, 6.18, 25.2], [0.87, 3.71, 25.2], [-0.0, 2.48, 23.11], [-4.37, 7.42, 23.12], [-5.24, 6.22, 21.02], [0.86, 3.69, 21.02], [0.0, 2.48, 18.72], [-4.33, 7.53, 18.83]], "relaxed_positions_A": [[-3.48, 4.9, 6.51], [-3.49, 7.48, 6.64], [-1.74, 7.39, 8.08], [-1.75, 4.93, 8.05], [-3.48, 4.94, 9.88], [-3.49, 7.42, 9.96], [-1.74, 7.4, 11.63], [-5.23, 4.94, 11.63], [-3.49, 4.94, 13.36], [-3.48, 7.4, 13.36], [-1.75, 7.41, 15.11], [-1.81, 4.92, 15.1], [-3.49, 4.94, 16.83], [-3.32, 7.37, 16.9], [-3.48, 9.84, 6.51], [0.0, 2.54, 6.64], [-5.23, 7.39, 8.08], [-5.24, 4.93, 8.05], [-6.97, 4.94, 9.88], [0.0, 2.48, 9.96], [1.74, 2.47, 11.63], [1.74, 4.94, 11.63], [0.0, 0.01, 13.38], [0.0, 2.47, 13.44], [-5.19, 7.4, 15.16], [-5.17, 4.95, 15.1], [-3.46, 9.84, 16.76], [0.0, 2.47, 16.67], [0.01, 4.9, 6.51], [-3.49, 2.54, 6.64], [-1.74, 2.45, 8.08], [1.74, 4.93, 8.05], [0.01, 4.94, 9.88], [-3.49, 2.48, 9.96], [-1.74, 2.47, 11.63], [-1.74, 4.94, 11.63], [-0.0, 4.93, 13.38], [-3.5, 2.47, 13.36], [-1.79, 2.47, 15.16], [1.74, 4.94, 15.17], [-0.03, 4.97, 16.76], [-0.17, 7.45, 16.9], [-0.0, 6.18, 29.36], [-4.36, 3.71, 29.34], [-1.74, 7.41, 27.35], [-2.62, 2.47, 27.32], [-0.0, 6.18, 25.23], [-4.36, 3.71, 25.24], [-1.75, 7.41, 23.15], [-2.62, 2.47, 23.12], [-0.02, 6.24, 21.02], [-4.38, 3.67, 21.02], [-1.75, 7.41, 18.33], [-2.64, 2.38, 18.82], [-3.49, 8.64, 29.36], [-0.87, 1.24, 29.34], [1.75, 4.94, 27.35], [-6.11, 4.94, 27.32], [-3.49, 8.64, 25.23], [-0.87, 1.24, 25.24], [1.74, 4.94, 23.12], [-6.11, 4.94, 23.12], [-3.47, 8.58, 21.02], [-0.87, 1.26, 21.03], [1.74, 4.94, 19.16], [-6.07, 4.98, 18.97], [-1.75, 3.71, 29.36], [-2.62, 6.17, 29.34], [-3.49, 4.94, 27.35], [-0.87, 4.94, 27.32], [-1.75, 3.71, 25.23], [-2.62, 6.17, 25.24], [-3.49, 4.94, 23.12], [-0.87, 4.94, 23.12], [-1.72, 3.65, 21.04], [-2.6, 6.21, 21.02], [-3.49, 4.94, 19.2], [-0.91, 4.9, 18.97], [-5.24, 6.18, 29.36], [0.87, 3.71, 29.34], [0.0, 2.48, 27.35], [-4.36, 7.41, 27.32], [-5.24, 6.18, 25.23], [0.87, 3.71, 25.24], [-0.0, 2.47, 23.15], [-4.36, 7.41, 23.12], [-5.26, 6.23, 21.04], [0.87, 3.68, 21.03], [-0.0, 2.47, 18.64], [-4.34, 7.5, 18.82]], "largest_force_eV_per_A": 0.06}, "run_times": ["structure search with the learned potential PET-MAD and D3 (90 atoms): 129 s on 16 vCPUs (AMD EPYC).", "r²SCAN+rVV10 relaxation of a slab in our DFT code, 2 runs (42 to 90 atoms): 568 to 2,450 s each on 16 vCPUs (AMD EPYC, Intel Xeon).", "r²SCAN+rVV10 single point of a slab in our DFT code, 2 runs (42 to 90 atoms): 173 to 1,118 s each on 16 vCPUs (AMD EPYC).", "r²SCAN+rVV10 relaxation of a slab in our DFT code (48 atoms): 80 s on 16 vCPUs (AMD EPYC).", "r²SCAN+rVV10 single point of a slab in our DFT code (48 atoms): 48 s on 16 vCPUs (AMD EPYC)."]}